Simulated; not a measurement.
{"formula": "TiTaB4", "space_group": "P6/mmm", "property": "optical response and colour of a metal", "method": {"name": "r²SCAN", "program": "dft", "known_error": "In our tests on 21 metals, its reflectance near 633 nm missed the measured one by 4 percentage points in the median, but by 19 to 28 in copper, TiN and AuAl₂, and in an earlier test by 38 in VN."}, "notes": ["The spectrum is that of independent particles, without local fields or spin–orbit coupling. The free electrons' damping isn't calculated, but taken as 0.1 eV. The transitions between bands are smeared by 0.1 eV, and their lifetimes, which would smooth peaks and dips, are left out.", "A reflectance is a flat surface's at normal incidence, and the colour is that of its mirror reflection in daylight. They and ε are means over polarisations. The film is free-standing and has that mean ε, and the sunlight is AM1.5G. The sphere is far smaller than the wavelength, and a value for a range is a mean over photon energy.", "The lowest plasmon is taken as the first energy at which ε₁ rises through zero with an ε₂ under 2, or under 5 if that zero is sharp. The strongest peak of energy loss can lie far higher. Over 8 eV ε₁ often grazes zero, so the plasmon can be many eV wide, and another zero could have counted. Its energy hasn't been tested against measurement."], "values": {"unscreened_plasma_energy_of_free_electrons_eV": 7.1, "polarisation_of_plasmon_and_onset": "none, as they are those of the mean ε", "lowest_plasmon_eV": 23.56, "interband_onset_eV": null, "reflectance_percent": {"450 nm": 46, "550 nm": 52, "633 nm": 59, "650 nm": 59}, "permittivity_at_633_nm": {"ε1": -6.2, "ε2": 17}, "interband_ε2": {"0.5 eV": 36, "0.75 eV": 28, "1 eV": 25, "1.25 eV": 21, "1.5 eV": 18, "2 eV": 16, "3 eV": 13, "5 eV": 8.5}, "plasmonic_quality_−ε1/ε2_at_633_nm": 0.36, "colour_CIELAB": {"L*": 78, "a*": 4, "b*": 7, "C*": 8}, "sunlight_absorbed_by_an_opaque_piece_percent": 36, "daylight_through_a_10_nm_film_percent": 30, "width_of_hyperbolic_range_eV": 0.0, "absorption_of_a_small_sphere_in_water_um2_per_um3": {"400 to 700 nm": 18, "700 to 1350 nm": 5.4}, "mean_interband_ε2_from_800_to_2500_nm": 24}, "structure": {"cell": {"a": 3.06, "c": 6.511}, "sites": [["Ti", "1a", 0, 0, 0], ["Ta", "1b", 0, 0, 0.5], ["B", "4h", "1/3", "2/3", 0.2432]], "relaxed_in": "r²SCAN", "starting_structure": "a calculated one from the Materials Project"}, "ground_state": {"method": "r²SCAN", "program": "dft", "energy_above_hull_meV_per_atom": 11, "magnetic_order": "none"}, "notes_on_the_results": {"notes": ["The mean ε₁ first rises through zero at 2.53 eV, but with an ε₂ of 13 that is too damped to count as a plasmon. The lowest zero that is sharp, or has little loss, is the plasmon at 23.56 eV.", "The mean ε₂ of the transitions between bands is already over 1 at 0.3 eV, the lowest energy that is looked at, so no onset is given. A clear window, in which it stays under 1 just above the plasmon, is looked for only where the plasmon lies under 5 eV.", "At 633 nm, depending on the polarisation, it reflects 57% across c and 64% along c, a contrast of 8 points by the unrounded values.", "The absorption of a small sphere of it in water has no strong, clear peak between 0.5 and 5 eV, but rises to 48 μm² per μm³ by 5 eV. The sphere's plasmon needs ε₁ near −3.5 and a small ε₂.", "From 5.58 eV to 7.16 eV, ε₁ is negative for one polarisation and positive for another, and that is the widest of several such stretches. But to count as hyperbolic it has to be larger in size than ε₂ in both, and no such range is 0.05 eV wide. Within that stretch it comes nearest at 6.48 eV, where ε is 2.9 + 9.0i across c and −2.3 + 7.5i along c.", "The remaining notes are on the crystal's structure and ground state.", "Another structure of this formula, one from Alexandria in space group Immm, lies 7 meV per atom below the crystal."]}, "run_times": {"this_property": ["r²SCAN single point with independent-particle optics (6 atoms, 1,372 k-points, 51 bands, k·p interpolation between the k-points): 28 s on 4 vCPUs (AMD EPYC)."]}}